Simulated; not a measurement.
{"formula": "Cu2O", "space_group": "Pn-3m", "property": "quasiparticle band gap", "method": {"name": "G₀W₀ from r²SCAN with the DFT code's correction for the incomplete basis, without phonons or spin–orbit coupling, but for the values that name the coupling", "program": "The DFT code, with the basis correction from", "known_error": "In our tests on 40 compounds of Cu, G₀W₀ from r²SCAN with the basis correction and the self-energy's diagonal alone missed 26 measured band gaps by 0.3 eV on average (by 14% in the median) and by 0.8 at worst, and was too wide in 6 and too narrow in 20. It lay from 0.19 eV below to 0.78 eV above the 14 measured optical gaps, which excitons can lower, and differed from them by 7% in the median. Spin–orbit coupling was included in those tests."}, "notes": ["For the gap with spin–orbit coupling, each band edge is moved as the coupling moves it in r²SCAN.", "Excitons absorb light below this gap: by some tens of meV in a covalent semiconductor, by up to several tenths of an eV in an oxide, and by 1 to 4 eV where molecular ions or separate groups, such as NO₂⁻ or VO₄³⁻, hold them.", "The remaining notes are on the crystal's structure and ground state.", "r²SCAN binds monovalent Cu in oxides too weakly against divalent Cu and the metal, by about 0.1 eV for each Cu atom in our test against measurement. So it makes Cu₂O unstable against CuO and Cu, though the real one is stable."], "values": {"band_gap_eV": 1.75, "gap_type": "direct", "valence_top_at": "Γ", "conduction_bottom_at": "Γ", "least_direct_gap_eV": 1.75, "numerical_error_eV": 0.25, "quasiparticle_weight_at_valence_top": 0.68, "quasiparticle_weight_at_conduction_bottom": 0.7, "gap_between_the_same_states_in_r²SCAN_eV": 0.79, "gap_between_the_same_states_with_bare_exchange_eV": 9.4, "band_gap_with_spin_orbit_eV": 1.67, "least_direct_gap_with_spin_orbit_eV": 1.67}, "measured": ["The measured band gap is 2.17 eV, the limit of the yellow exciton series, at 0.038 K, by photoluminescence excitation spectroscopy, on a natural crystal, taken here to be of the form with space group Pn-3m (Versteegh et al., arXiv:2105.07942, 2021).", "A measured gap includes the effects of vibrations and of spin–orbit coupling, which usually narrow it, and an optical one is lower again by the exciton's binding. Where the gap is indirect, a value that isn't said to be direct or indirect may be the lowest direct gap.", "Measured: band gap 2.1 eV (298 K).", "Measured: band gap 2.17 eV (cuprite).", "Measured: band gap 2.17 eV (0 K).", "Measured: band gap 2.1 eV (cuprite).", "Measured: band gap 2.2 eV (0 K)."], "structure": {"origin_choice": 2, "cell": {"a": 4.246}, "sites": [["Cu", "4b", 0, 0, 0], ["O", "2a", 0.25, 0.25, 0.25]], "relaxed_in": "r²SCAN", "starting_structure": "a measured one from the Crystallography Open Database"}, "ground_state": {"method": "r²SCAN", "program": "dft", "energy_above_hull_meV_per_atom": 27, "band_gap_eV": 0.79, "magnetic_order": "none"}, "notes_on_the_results": {"notes": ["On 256 k-points, with the screening and the empty bands cut off at 100 eV, G₀W₀'s gap is an unconverged 1.65 eV between the final edge states. Extrapolating the mesh, from 128 and 256 points, changes that by 0.00 eV. The DFT code's own correction for the incomplete basis, taken from two further runs on that finer mesh, one without it and one with it and with the program's own choice of bands and screening cutoff, changes it by +0.10 eV. The numerical error is about ±0.25 eV, mostly from the basis. The basis's share of that error isn't measured for this crystal, but is taken as 40% of the correction, and at least 0.25 eV.", "The compact d levels of Cu converge very slowly with the basis in GW, so where they form a band edge, the gap rests on the DFT code's correction for that basis, and may be off by a few tenths of an eV.", "As is usual, this G₀W₀ takes only the self-energy's diagonal, and linearises the quasiparticle equation. The weights Z are from the runs without the basis correction.", "The DFT code gives the quasiparticle levels and their correction for the basis, and our own scripts extrapolate them in k-points and interpolate them onto a denser mesh of k-points."]}, "run_times": {"this_property": ["G₀W₀@r²SCAN quasiparticle energies with their ground state, 2 runs (6 atoms, 218 bands, 100 eV screening cutoff): 2.0 min (128 k-points) and 7.1 min (256 k-points) on 4 vCPUs (Intel Xeon).", "r²SCAN single point with band energies (6 atoms, 250 k-points, bands at 19 k-points): 3 s on 4 vCPUs (AMD EPYC).", "G₀W₀@r²SCAN quasiparticle energies without the basis correction, with their ground state (6 atoms, 256 k-points, 218 bands, 100 eV screening cutoff): 33 s on 4 vCPUs (Intel Xeon).", "G₀W₀@r²SCAN quasiparticle energies with the basis correction, with their ground state (6 atoms, 256 k-points, 170 bands, 100 eV screening cutoff): 40 s on 4 vCPUs (Intel Xeon).", "r²SCAN+SOC single point with band energies (6 atoms, 256 k-points, with a search for the band edges): 8 s on 16 vCPUs (AMD EPYC).", "Together these used 44 vCPU-minutes."]}}